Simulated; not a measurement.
{"formula": "Ti5WC6", "space_group": "C2/m", "property": "optical response and colour of a metal", "method": {"name": "r²SCAN", "program": "dft", "known_error": "In our tests on 21 metals, its reflectance near 633 nm missed the measured one by 4 percentage points in the median, but by 19 to 28 in copper, TiN and AuAl₂, and in an earlier test by 38 in VN."}, "notes": ["The spectrum is that of independent particles, without local fields or spin–orbit coupling. The free electrons' damping isn't calculated, but taken as 0.1 eV. The transitions between bands are smeared by 0.1 eV, and their lifetimes, which would smooth peaks and dips, are left out.", "A reflectance is a flat surface's at normal incidence, and the colour is that of its mirror reflection in daylight. They and ε are means over polarisations. The film is free-standing and has that mean ε, and the sunlight is AM1.5G. The sphere is far smaller than the wavelength, and a value for a range is a mean over photon energy. The dip is the lowest clear local minimum from 390 to 750 nm, and its place is only rough.", "The lowest plasmon is taken as the first energy at which ε₁ rises through zero with an ε₂ under 2, or under 5 if that zero is sharp. The strongest peak of energy loss can lie far higher. Over 8 eV ε₁ often grazes zero, so the plasmon can be many eV wide, and another zero could have counted. Its energy hasn't been tested against measurement."], "structure": {"cell": {"a": 5.297, "b": 9.177, "c": 5.298, "beta": 109.47}, "sites": [["Ti", "2a", 0, 0, 0], ["Ti", "4g", 0, 0.3316, 0], ["Ti", "4h", 0, 0.1665, 0.5], ["W", "2d", 0, 0.5, 0.5], ["C", "4i", 0.251, 0, 0.7491], ["C", "8j", 0.2491, 0.3339, 0.7487]], "relaxed_in": "r²SCAN", "starting_structure": "a calculated one from the Alexandria database"}, "values": {"unscreened_plasma_energy_of_free_electrons_eV": 4.93, "least_unscreened_plasma_energy_over_polarisations_eV": 4.59, "polarisation_of_plasmon_and_onset": "in the direction in which the crystal conducts best", "lowest_plasmon_eV": 13.1, "interband_onset_eV": null, "reflectance_percent": {"450 nm": 46, "550 nm": 43, "633 nm": 39, "650 nm": 38}, "permittivity_at_633_nm": {"ε1": 11, "ε2": 11}, "dip_in_reflectance": {"wavelength_nm": 740, "reflectance_percent": 36}, "interband_ε2": {"0.5 eV": 34, "0.75 eV": 17, "1 eV": 11, "1.25 eV": 9.6, "1.5 eV": 9.5, "2 eV": 11, "3 eV": 21, "5 eV": 11}, "colour_CIELAB": {"L*": 71, "a*": -2, "b*": -4, "C*": 4}, "sunlight_absorbed_by_an_opaque_piece_percent": 50, "daylight_through_a_10_nm_film_percent": 29, "width_of_hyperbolic_range_eV": 0.0, "absorption_of_a_small_sphere_in_water_um2_per_um3": {"400 to 700 nm": 8.8, "700 to 1350 nm": 9.3}, "mean_interband_ε2_from_800_to_2500_nm": 15}, "ground_state": {"method": "r²SCAN", "program": "dft", "energy_above_hull_meV_per_atom": 0, "magnetic_order": "none"}, "notes_on_the_results": {"notes": ["The free electrons' plasma energy is 4.93 eV (5.1 nearly perpendicular to the ab plane, 5.1 at 5° from a and 4.6 along b). The plasmon is given for light polarised in the direction in which the crystal conducts best. That polarisation's ε₁ first rises through zero at 1.32 eV, but with an ε₂ of 9.8 that is too damped to count as a plasmon. The lowest zero that is sharp, or has little loss, is the plasmon at 13.10 eV.", "Up to 8 eV, the mean ε₂ of the transitions between bands has a local peak of 25 at 3.1 eV. For light polarised in the direction in which the crystal conducts best, the ε₂ of the transitions between bands is already over 1 at 0.3 eV, the lowest energy that is looked at, so no onset is given. A clear window, in which it stays under 1 just above the plasmon, is looked for only where the plasmon lies under 5 eV.", "Between 0.5 and 5 eV, a small sphere of it in water absorbs with its most prominent peak at 1.28 eV, where its cross-section for each volume is 12 μm² per μm³ and ε is −1.6 + 10i for the polarisation that absorbs most. By 5 eV that cross-section has risen further, to 40. The sphere's plasmon needs ε₁ near −3.5 and a small ε₂.", "From 3.20 eV to 3.37 eV, ε₁ is negative for one polarisation and positive for another, and that is the widest of several such stretches. But to count as hyperbolic it has to be larger in size than ε₂ in both, and no such range is 0.05 eV wide. Within that stretch it comes nearest at 3.24 eV, where ε is −0.99 + 20i along b and 0.80 + 20i along c."]}, "run_times": {"this_property": ["r²SCAN single point with independent-particle optics (12 atoms, 8×8×8 k-mesh, 123 bands, k·p interpolation between the k-points): 51 s on 16 vCPUs (AMD EPYC)."]}}